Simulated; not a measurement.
{"subject": "Diffusion of one Nb adatom on Si(100)-(2×1), with one OH and one H on each dimer, and every OH on the same side of the row", "series": ["Adatoms on Si(100)-(2×1), with one OH and one H on each dimer, and every OH on the same side of the row, in which the adatom changes"], "substrate": "The cell has H₂₄O₄Si₅₆ and one adatom, in 10.87 × 10.87 Å at 90°, and is 26.5 Å high. The slab was cut from the bulk crystal, with 7 atomic layers and an H-capped back. The lowest 2 layers and their H are held. The best arrangements from annealing with the learned potential PET-MAD-S were at most 0.01 eV lower in DFT. Its lattice constants are r²SCAN+rVV10's. The clean slab was relaxed in each semilocal method, also from one random shake, which found nothing lower by over 0.02 eV.", "method": {"r²SCAN+rVV10": "Plane-wave PAW in the DFT code, with a cutoff of 570 eV (the middle of a smooth one), 2 × 2 k-points shifted off Γ, Gaussian smearing of 0.01 eV extrapolated to zero, and a dipole correction. Spin is collinear, with a free moment. Each site and saddle is converged to 0.03 eV/Å on DFT's own forces, and each saddle's DFT curvature along its path is negative or nearly zero, unless a doubt says otherwise. Forces had an SCF tolerance of 1e-6 eV an atom, which is looser than the default. Each energy had the default, and the program's search for lower electronic states.", "rev-vdW-DF2": "Converged in the same way in the same cell, with a cutoff of 510 eV. Its points began at r²SCAN+rVV10's, and it had no search of its own for other sites or paths.", "PBEsol": "Converged in the same way in the same cell, with a cutoff of 510 eV. Its points began at r²SCAN+rVV10's, and it had no search of its own for other sites or paths.", "HSE06+D3(BJ)": "Single points on r²SCAN+rVV10's structures, at 510 eV, with the search for lower electronic states. D3 has its published weights, under which its coefficients can jump along a path, so the barriers are HSE06's without it. Only each route's highest saddle was repeated.", "search": "The learned potential PET-MAD-S v1.6.0, corrected to this case's 696 r²SCAN+rVV10 points, proposed the structures. From 25 unlike places it found 46 sites and traced 210 paths between sites. Exchange with the surface's atoms isn't covered. Every energy here is DFT's, but which sites a saddle joins, and the stability of each point in other directions, rest on that corrected potential. Two uncorrected potentials also relaxed starts on and between the surface's caps. DFT tried 4 proposals of theirs, which gave no site under the lowest until then. Routes that stop at a minimum beneath the surface weren't sought.", "left_out": "The energies have no zero-point or thermal part, and no spin–orbit coupling. The cell is neutral, and the surface has no defects but those named."}, "known_errors": ["Against 87 measured barriers on flat faces, mostly of metals, r²SCAN+rVV10's median error is 26% (0.08 eV), more often too high than too low, which misses our mark of 20%. Between cases that share an adatom or a substrate and differ by over 0.1 eV, it has the right order in 169 of 186 pairs, with a mean error of 47% of the mean difference. The measurements have errors too, and those of different laboratories sometimes differ severalfold. Only 9 of them aren't on metals (Ge(001), Si(001), TiO2(110), graphene), and there the median error is 31% (0.09 eV), or 26% in PBEsol.", "Against 26 measured adsorption energies of metal atoms, nearly all on metals, r²SCAN+rVV10's median error is 26% (0.53 eV; always guessing the measured median gives 15%), and it binds too strongly in 21. That misses our mark of 10%.", "A harder search from other starts, begun on another potential, was made for 19 random cases of this sort (4 slower ones, on the less symmetric faces above all, had not ended, and may do worse). It changed 1 of 18 barriers by over 0.03 eV (+0.12 eV), and 3 more had a value in only one of the searches. Rearranged structures are only met by chance, and it met one over 0.1 eV below the usual search's lowest in 4 of those cases. In one its lowest site was 0.1 eV (3%) lower.", "Thicker or wider slabs of this sort weren't tried with an adatom."], "meanings": "An adsorption energy is from the clean slab and the free atom, and is negative where the atom binds. A barrier for hopping is the highest saddle on the lowest route that was found from the adatom's lowest site to a copy of it, less that site's energy. A structure counts as rearranged, and not as a site, if an atom of the slab has left its place, or if the adatom lies over 2 Å below where it would touch the slab from above (by covalent radii). The capping O isn't counted in that height, so a site may lie between the caps or under them. At a site no such O has come off the slab. Hydrogen isn't counted in that height, and at a site the hydrogens may have turned, and one may have left its atom, by up to 4.2 Å.", "doubts": ["Some of these results are doubtful; see the notes after them."], "energies_eV": {"adsorption energy": {"r²SCAN+rVV10": -4.406, "rev-vdW-DF2": -4.933, "PBEsol": -5.246, "HSE06+D3(BJ)": -4.401}, "adsorption energy in the rearranged structure": {"r²SCAN+rVV10": -5.86}}, "not_found": ["r²SCAN+rVV10 has no barrier for hopping in the easiest direction, as its search ended with no route whose site and highest saddle it had both matched to converged ones."], "agreement_between_methods": ["The adsorption energy spans 0.845 eV among these 4 methods, or 18% of their mean size.", "They agree on the sign of each energy that more than one of them gives."], "sites_and_saddles_in_r²SCAN+rVV10": {"lowest site": {"nearest_neighbours_A": "1 H at 1.77, 1 O at 1.93, 1 O at 2.21, 1 Si at 2.49, 1 Si at 2.52, 1 Si at 2.73", "height_over_the_clean_slab's_outermost_atom_A": -0.76, "most_displaced_atom_of_the_slab_but_any_H_that_keeps_its_bond": "H, by 3.64 Å, with its neighbours 1 Nb at 1.77 Å", "adatom's_Bader_charge_e": 1.38, "adatom's_Hirshfeld_moment_muB": 0.74, "cell's_moment_muB": 1.0, "highest_filled_and_lowest_empty_level_at_the_sampled_k_points_from_the_vacuum_eV": {"r²SCAN+rVV10": [-3.78, -3.14], "HSE06+D3(BJ)": [-4.06, -2.98]}, "atoms_around_the_adatom_A": "Nb 0.00 0.00 0.00; H -1.11 1.26 -0.57; O 1.69 0.87 0.32; O -1.00 -1.92 0.48; Si 0.37 -0.01 -2.46; Si -0.39 -2.21 -1.14; Si 2.32 0.72 -1.24; H -1.84 -2.26 0.81; H -3.83 1.44 0.13; Si -0.98 1.35 -3.82"}, "rearranged structure": {"energy_over_the_lowest_site_eV": -1.454, "nearest_neighbours_A": "1 H at 1.76, 1 H at 1.77, 1 O at 1.90, 1 O at 1.91", "height_over_the_clean_slab's_outermost_atom_A": -0.02, "most_displaced_atom_of_the_slab_but_any_H_that_keeps_its_bond": "H, by 3.45 Å, with its neighbours 1 Nb at 1.76 Å", "adatom's_Bader_charge_e": 2.02, "adatom's_Hirshfeld_moment_muB": 0.86, "cell's_moment_muB": 1.0, "highest_filled_and_lowest_empty_level_at_the_sampled_k_points_from_the_vacuum_eV": {"r²SCAN+rVV10": [-5.06, -3.96]}, "atoms_around_the_adatom_A": "Nb 0.00 0.00 0.00; H -1.17 1.18 -0.58; H -0.20 0.17 1.75; O 1.63 0.85 -0.48; O -0.85 -1.64 -0.49; Si -0.50 -2.19 -2.03; Si 2.22 0.54 -2.01; Si 0.43 -0.38 -3.27; H -3.89 1.20 -0.57; H -1.16 3.94 -0.58"}}, "clean_surface": {"band_edges_on_a_Γ_centred_2x2_mesh_from_the_vacuum_eV": {"r²SCAN+rVV10": [-4.86, -3.55], "HSE06+D3(BJ)": [-5.15, -3.41]}, "the_same_at_the_k_points_of_the_adatom's_runs,_which_can_miss_the_edges": {"r²SCAN+rVV10": [-4.92, -3.38], "HSE06+D3(BJ)": [-5.21, -3.23]}}, "free_atom": {"moment_muB": {"r²SCAN+rVV10": 5.0, "rev-vdW-DF2": 5.0, "PBEsol": 5.0, "HSE06+D3(BJ)": 5.0}, "has_fractional_occupations_in": ["rev-vdW-DF2", "PBEsol"]}, "notes_on_the_results": {"doubts": ["The search in r²SCAN+rVV10 stopped at its limit of paths or time, with rival routes untraced, so a barrier may be too high.", "The search met a structure in which the atom has gone beneath the surface, or displaced or reacted with its atoms, and which is 1.45 eV lower in r²SCAN+rVV10. So any barriers are those of a metastable adatom, and the barrier to that structure, which wasn't calculated, may be lower.", "At the lowest site one O–H bond has gone from 0.96 to 2.96 Å, with that H 1.77 Å from the adatom. So the adsorption energy includes a partial or whole reaction with the surface, and a hop may break and remake such bonds."]}, "run_times": ["r²SCAN+rVV10 relaxation of a clean slab (84 atoms): 84 s on 16 vCPUs (AMD EPYC).", "search for sites and paths on the learned potential PET-MAD-S v1.6.0 (85 atoms): 6,810 s on 8 vCPUs (AMD EPYC).", "r²SCAN+rVV10 single points that steer the search in the DFT code, 52 runs (85 atoms): 52 to 451 s each on 16 vCPUs (AMD EPYC, AMD EPYC 9755, Intel Xeon, Intel Xeon 6975P-C).", "search for sites and paths on the learned potential PET-MAD-S v1.6.0, corrected to the DFT points so far, 17 runs (85 atoms): 3,679 to 14,616 s each on 16 vCPUs (AMD EPYC, Intel Xeon).", "r²SCAN+rVV10 points that settle a minimum, and its search for lower states, in the DFT code, 8 runs (85 atoms): 293 to 1,053 s each on 16 vCPUs (AMD EPYC, Intel Xeon).", "r²SCAN+rVV10 points that settle a saddle, and its search for lower states, in the DFT code, 12 runs (85 atoms): 172 to 1,055 s each on 16 vCPUs (AMD EPYC, Intel Xeon).", "search for sites between the caps, on the learned potential PET-MAD-S v1.6.0 (85 atoms): 348 s on 16 vCPUs (AMD EPYC).", "search for sites between the caps, on the learned potential PET-OMat-S v1.0.0 (85 atoms): 184 s on 16 vCPUs (AMD EPYC).", "r²SCAN+rVV10 single points that steer the search in the DFT code, 97 runs (85 atoms): 11 to 48 s each on one H100.", "r²SCAN+rVV10 points that settle a minimum, and its search for lower states, in the DFT code, 20 runs (85 atoms): 30 to 108 s each on one H100.", "r²SCAN+rVV10 points that settle a saddle, and its search for lower states, in the DFT code, 26 runs (85 atoms): 36 to 187 s each on one H100.", "r²SCAN+rVV10 single point of a clean slab, with the search for lower states, in the DFT code (84 atoms): 50 s on 16 vCPUs (AMD EPYC).", "r²SCAN+rVV10 states of a free atom in the DFT code (1 atoms): 95 s on 8 vCPUs (AMD EPYC).", "r²SCAN+rVV10 single point of a clean slab, for its band edges, in the DFT code (84 atoms): 11 s on one H200.", "rev-vdW-DF2 relaxation of a clean slab, 2 runs (84 atoms): 27 to 84 s each on 16 vCPUs (AMD EPYC).", "rev-vdW-DF2 points that settle a minimum, and its search for lower states, in the DFT code, 2 runs (85 atoms): 74 to 76 s each on one H100.", "PBEsol relaxation of a clean slab, 2 runs (84 atoms): 25 to 59 s each on 16 vCPUs (AMD EPYC, Intel Xeon).", "PBEsol points that settle a minimum, and its search for lower states, in the DFT code, 2 runs (85 atoms): 78 to 87 s each on one H100.", "rev-vdW-DF2 single point of a clean slab, with the search for lower states, in the DFT code (84 atoms): 55 s on 16 vCPUs (AMD EPYC).", "rev-vdW-DF2 states of a free atom in the DFT code (1 atoms): 48 s on 8 vCPUs (AMD EPYC).", "PBEsol single point of a clean slab, with the search for lower states, in the DFT code (84 atoms): 62 s on 16 vCPUs (AMD EPYC).", "PBEsol states of a free atom in the DFT code (1 atoms): 17 s on 8 vCPUs (AMD EPYC).", "HSE06+D3(BJ) single point of a clean slab, with the search for lower states, in the DFT code (84 atoms): 31 s on one H100.", "HSE06+D3(BJ) states of a free atom in the DFT code (1 atoms): 251 s on 8 vCPUs (AMD EPYC).", "HSE06+D3(BJ) single point of a clean slab, for its band edges, in the DFT code (84 atoms): 13 s on one H100.", "HSE06+D3(BJ) single points, with the search for lower states, in the DFT code (85 atoms): 26 s on one H100."]}